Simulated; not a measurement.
{"formula": "K2SrHgCl6", "space_group": "R3", "property": "spin–orbit splittings at the band edges", "method": {"name": "r²SCAN with spin–orbit coupling", "program": "dft", "known_error": "In our tests on 11 semiconductors with no atom heavier than tellurium, r²SCAN's split-off energies were typically 5% under the measured ones (in Carrier and Wei, arXiv:cond-mat/0403409), while its gaps are usually too narrow, and its spin splittings have had only one test against measurement (Sakano et al., arXiv:1205.3005)."}, "notes": ["The bands, and so the gap, were made self-consistent with spin–orbit coupling, with no atom moved.", "Coordinates of k are in the reciprocal axes of the conventional cell.", "The remaining notes are on the crystal's structure and ground state.", "The gap of a halide in r²SCAN+rVV10 is typically 25 to 35% too narrow, by our tests."], "values": {"r²SCAN_gap_without_the_coupling_eV": 3.45, "r²SCAN_gap_with_the_coupling_eV": 3.42, "valence_top_at": "zone-boundary point k = (0.5, 0, 0.5)", "conduction_bottom_at": "Γ", "valence_spin_splitting_meV": 0, "valence_spin_splitting_coefficient_α_eV_Å": "under 0.05", "conduction_spin_splitting_meV": 0, "conduction_spin_splitting_coefficient_α_eV_Å": "under 0.05"}, "structure": {"cell": {"a": 7.513, "c": 18.407}, "sites": [["K", "3a", 0, 0, 0], ["K", "3a", 0, 0, 0.4978], ["Sr", "3a", 0, 0, 0.7224], ["Hg", "3a", 0, 0, 0.2218], ["Cl", "9b", 0.0684, 0.3336, 0.2936], ["Cl", "9b", 0.0791, 0.7188, 0.7978]], "relaxed_in": "r²SCAN+rVV10", "starting_structure": "a calculated one from the Alexandria database"}, "ground_state": {"method": "r²SCAN+rVV10", "program": "dft", "energy_above_hull_meV_per_atom": 64, "magnetic_order": "none"}, "notes_on_the_results": {"notes": ["Without the coupling, neither edge is a threefold level that lies clear of the other bands, so no split-off energy is given.", "Spins at the valence edge: the band's two branches lie within 1 meV of each other. Near the zone-boundary point k = (0.5, 0, 0.5) they have no splitting that is linear in k, or one with a coefficient under 0.05 eV Å. The fit gives about 0.042, which is too small to be resolved here.", "Spins at the conduction edge: the band's two branches lie within 1 meV of each other. Near Γ they have no splitting that is linear in k, or one with a coefficient under 0.05 eV Å. The fit gives about 0.005, which is too small to be resolved here."]}, "run_times": {"this_property": ["r²SCAN single point, 2 runs (10 atoms): 12 s (3×3×3 k-mesh) and 2.3 min (5×5×5 k-mesh) on 4 vCPUs (Intel Xeon).", "r²SCAN single point with band energies, 2 runs (10 atoms, 3×3×3 k-mesh): 15 s (bands at 10 k-points) and 25 s (bands at 41 k-points) on 4 vCPUs (Intel Xeon).", "r²SCAN+SOC single point with band energies (10 atoms, 3×3×3 k-mesh, with a search for the band edges over many further k-points): 28 s on 16 vCPUs (Intel Xeon).", "Together these used 20 vCPU-minutes."]}}